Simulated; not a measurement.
{"formula": "TiPd2Ag", "space_group": "P4/mmm", "property": "electric field gradients and quadrupole couplings", "method": {"name": "r²SCAN", "program": "our DFT code", "known_error": "In our tests on 74 crystals, 83 quadrupole couplings of various elements lay typically 10% from the measured ones, and within 25% four times in five, though small ones can be far off."}, "notes": ["The gradients are for atoms at rest. Vzz is the tensor's principal value of largest size. A coupling is the size of eQVzz/h, for the isotope's tabulated quadrupole moment Q (Stone, IAEA, INDC(NDS)-0833, 2021).", "The gradient at Pd is what is left of large parts that cancel. In our repeats of gradients over 0.3 × 10²¹ V/m² that passed our other checks, our DFT code's and VASP's sizes differed by over a quarter at 3 of 36 sites of Pd and 12 of 55 of Pt."], "caution": "Some of these results are doubtful; see the notes after them.", "structure": {"cell": {"a": 3.291, "c": 5.793}, "sites": [["Ti", "1a", 0, 0, 0], ["Pd", "2h", 0.5, 0.5, 0.2373], ["Ag", "1b", 0, 0, 0.5]], "relaxed_in": "r²SCAN", "starting_structure": "a calculated one from the Alexandria database"}, "values": {"sites": {"Ti": {"Vzz_1e21_V_per_m2": 2.75, "asymmetry": 0.0, "Vzz_axis": "along c (towards a neighbouring Ag)", "isotope": "49Ti", "quadrupole_coupling_size_MHz": 16.4, "highest_NQR_line_MHz": 3.52}, "Pd": {"Vzz_1e21_V_per_m2": -5.04, "asymmetry": 0.0, "isotope": "105Pd", "quadrupole_coupling_size_MHz": 80.5, "highest_NQR_line_MHz": 24.1}, "Ag": {"Vzz_1e21_V_per_m2": 6.86, "asymmetry": 0.0}}}, "ground_state": {"method": "r²SCAN", "program": "our DFT code", "energy_above_hull_meV_per_atom": 61, "magnetic_order": "none"}, "notes_on_the_results": {"notes": ["At Pd and Ag, a coarser mesh of k-points may change the gradient by up to a quarter, or by 0.04 × 10²¹ V/m² where it is small."]}, "run_times": {"this_property": ["Our DFT code, r²SCAN single point with electric field gradients (4 atoms, 16,128 k-points): 16 s on 16 vCPUs (AMD EPYC).", "Our DFT code, r²SCAN single point with electric field gradients (4 atoms, 6,174 k-points): 21 s on 4 vCPUs (AMD EPYC).", "Together these used 5.7 vCPU-minutes."]}}